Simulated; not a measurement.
{"formula": "Ti3IrPd2", "space_group": "P4/mmm", "property": "plasma frequency and Fermi velocity", "method": {"name": "r²SCAN", "program": "Our DFT code and BoltzTraP2 26.3.1", "known_error": "In our tests on 28 metals, its plasma frequencies missed the measured ones by 13% in the median and were mostly too high, most of all in the magnets Fe and FeSn, at 1.7 and 2.6 times the measured."}, "notes": ["BoltzTraP2 interpolated the bands from 1932 irreducible k-points. The sums over the Fermi surface are at 300 K, without spin–orbit coupling. The plasma frequency is Drude's, unscreened. All electrons are taken to have one mean free path λ, which isn't calculated. Correlations that make electrons heavier are left out.", "These are the figures of the magnetic order that is given, and can change much with that order.", "The remaining notes are on the crystal's structure and ground state.", "r²SCAN can give a metal moments that are too large, or that the real one lacks, and can choose the wrong order."], "caution": "The crystal's structure or ground state is in some doubt; see the notes after the results.", "structure": {"cell": {"a": 2.868, "c": 11.171}, "sites": [["Ti", "1a", 0, 0, 0], ["Ti", "2g", 0, 0, 0.3423], ["Ir", "1d", 0.5, 0.5, 0.5], ["Pd", "2h", 0.5, 0.5, 0.1697]], "relaxed_in": "r²SCAN", "starting_structure": "a calculated one from the Alexandria database"}, "values": {"plasma_frequency_eV": 4.34, "rms_fermi_velocity_1e5_m_per_s": 3.48, "resistivity_times_mean_free_path_1e-16_ohm_m2": 9.54, "lowest_plasma_frequency_eV": 3.74, "highest_plasma_frequency_eV": 4.6, "resistivity_times_mean_free_path_along_best_axis_1e-16_ohm_m2": 8.55, "resistivity_times_mean_free_path_along_worst_axis_1e-16_ohm_m2": 12.4}, "ground_state": {"method": "r²SCAN", "program": "our DFT code", "energy_above_hull_meV_per_atom": 38, "magnetic_order": "antiferromagnetic", "kind_of_order_is_decided_in_this_method": false}, "repeats": [{"of": "a sum over the Fermi surface", "report": ["Fermi surface at 300 K, on the structure that our DFT code relaxed, by BoltzTraP2 on VASP's bands in r²SCAN without spin–orbit coupling.", "The plasma frequency is 4.53 eV in the ab plane and 3.76 along c, with a root mean square of 4.29. The root-mean-square velocity is 3.44 × 10⁵ m/s. On its own k-mesh and at 300 K, this sum has 0.91 states per eV and atom at the Fermi level.", "With one mean free path for all electrons, the resistivity times that path is 8.66 × 10⁻¹⁶ Ω m² in the ab plane and 12.5 along c, with a harmonic mean of 9.64.", "Each run chooses its own uniform k-mesh, which here has 8,192 points, so part of any difference from another run may be the mesh's."], "run_times": {"this_calculation": ["BoltzTraP2, band interpolation and Boltzmann transport, 4 runs (12 atoms, 26 bands): from 7 s (70 irreducible k-points) to 21 s (731 irreducible k-points) on 4 vCPUs, summing to 45 s."]}}], "notes_on_the_results": {"notes": ["The plasma frequency is 4.60 eV in the ab plane and 3.74 along c, with a root mean square of 4.34. On their own k-mesh, these sums have 0.91 states per eV and atom at the Fermi level.", "The resistivity times λ is 8.55 × 10⁻¹⁶ Ω m² in the ab plane and 12.4 along c, with a harmonic mean of 9.54.", "The remaining notes are on the crystal's structure and ground state.", "The magnetic order is undecided, since the lowest states are too close to rank with confidence."]}, "run_times": {"this_property": ["Our DFT code, r²SCAN single point with band energies, 14 runs (12 atoms, 576 k-points, spin-polarised): from 26 s (bands at 70 k-points) to 59 s (bands at 320 k-points) on 16 vCPUs (AMD EPYC), summing to 10 min.", "BoltzTraP2, band interpolation and Boltzmann transport, 5 runs (12 atoms, 28 bands): from 7 s (70 irreducible k-points) to 40 s (1,932 irreducible k-points) on 4 vCPUs (AMD EPYC), summing to 78 s.", "Together these used 2.9 vCPU-hours."]}}